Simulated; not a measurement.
{"material": "HfO2 with Gd on 12.5% of the cation sites and compensating vacancies on 3.12% of the O sites, as a (111) film at -2% biaxial strain", "wanted": "its permittivity, stiffness and piezoelectric constants", "series": ["HfO2 with 2n Gd on cation sites and n anion vacancies, in a cell of 32 formula units, as a (111) film at -2% strain: the number n changes", "Fluorite oxides with 4 Gd on cation sites and 2 anion vacancies, in a cell of 32 formula units, as a (111) film at -2% strain: the host changes", "HfO2 with 4 X on cation sites and 2 anion vacancies, in a cell of 32 formula units, as a (111) film at -2% strain: the element X changes", "HfO2 with 4 Gd on cation sites and 2 anion vacancies, in a cell of 32 formula units, as a (111) film: the strain changes"], "method": "Plane-wave PAW DFT in our DFT code, at 0 K, in a neutral periodic cell of 32 formula units, Hf28Gd4O62, with a smooth cutoff centred at 570 eV (510 in HSE06). Structures were searched with the learned potential PET-MAD, and relaxed on the forces of r²SCAN+rVV10. The cations are in one fixed quasi-random arrangement. Vacancies and guest anions are on the lowest sites that a search of each stress-free phase found. The search for the tetragonal phase leans against forms in which Hf and Zr lose their eighth bond, so such a form can lie lower. The film is a bulk cell with no surfaces, whose plane is held at this strain from the same composition's stress-free polar phase (positive is tensile). It can stretch and shear out of that plane. The other phases are clamped to that plane, each in the lowest of the orientations that fit it best. One that wasn't found may last in an orientation that fits less well. The 4f shell of Gd is held in the core. Values in r²SCAN, PBEsol and LDA are each relaxed again in that functional, on its own lattice. Gaps are between the last filled and the first empty level on four k-points that include Γ, after a search for lower electronic states, and HSE06's are on the r²SCAN+rVV10 structures. Optical permittivities and Born charges are by perturbation theory, on k-points that our DFT code refines. The ions' harmonic response, the stiffness and the Berry phases are by finite differences on the k-point (¼, ¼, ¼).", "definitions": "Permittivities are relative and at fixed strain, stiffnesses are at fixed field, and piezoelectric constants are the proper ones. All are those of one domain, with no part from moving walls, hopping defects or a change of phase. Axes 1, 2 and 3 are x, y and z, which lie along or near each cell's a, b and c. In the polar phase a is the long axis, and c points along the polarisation as counted from the fluorite structure. The tetragonal phase has a cell like the fluorite's, and its fourfold axis is that of its largest shift, which is usually a. d33f is along the normal of the film, with the plane across it clamped. A mean is a third of the trace. Stiffnesses are the slopes of the stress in the strained state, and C13 is that of σ3. The effective polar frequency is that at which one vibration with all the Born charges' strength would give the ions' part of the permittivity. The shifts are means along axis 3, for a field or a strain along it, and linearity is tested only there. Coordinations are Hoppe's effective ones.", "known_errors": ["Mean errors of r²SCAN+rVV10 against measurements at room temperature, with marks that were set beforehand: monoclinic and polar fluorites' static permittivity, 17% on 4 values (mark 25%); bulk yttria-stabilised zirconia's static permittivity, 21% on 4 values (mark 20%) and 44% on 1 change with doping, which misses; doped tetragonal and cubic films' static permittivity, 41% on 6 values (mark 25%), which misses; yttria-stabilised zirconia's optical permittivity, 9% on 1 value (mark 10%).", "For HfO2 and its alloys alone, the sizes were off by these amounts: static permittivity −31 to +145% (8 values).", "For ZrO2 and its alloys alone, the sizes were off by these amounts: static permittivity −11 to +27% (6 values); optical permittivity +9% (1 value).", "Laboratories differ by up to about half on these permittivities. Stiffnesses, piezoelectric constants, strained films and uncompensated vacancies weren't checked against measurements.", "Against denser k-meshes, in one or two doped cells, the semilocal permittivities, stiffnesses and e33 moved by 0.2% at most, and the shears' e by under 2%, but the one k-point splits tetragonal HfO2's two equal principal values by up to 6%.", "In 16 polar cells VASP, along our DFT code's patterns of shifts, differed on average by 2.9% in the ions' part of ε33, 3.7% in e33 and 0.6% in C33.", "In 3 doped hafnias, the standard deviation between two or three quasi-random arrangements was 0 to 2% in the monoclinic phase's mean static permittivity, 1 to 5% in the polar one's, 18 to 39% in the tetragonal one's and 7 to 43% in e33.", "In 5 doped zirconias, the standard deviation between two or three quasi-random arrangements was 0 to 1% in the monoclinic phase's mean static permittivity, 1 to 10% in the polar one's, 2 to 7% in the tetragonal one's and 3 to 32% in e33."], "doubts": ["Some of these results are doubtful; see the notes after them."], "phases": {"polar orthorhombic (Pca2₁)": {"mean_static_permittivity": {"r²SCAN+rVV10": 20.8, "r²SCAN": 21.4, "PBEsol": 22.2, "LDA": 21.2}, "static_permittivity_normal_to_the_film": {"r²SCAN+rVV10": 22.0, "r²SCAN": 22.7, "PBEsol": 23.4, "LDA": 22.2}, "static_permittivity_11_22_33": {"r²SCAN+rVV10": [18.8, 21.5, 22.2], "r²SCAN": [19.2, 22.3, 22.8], "PBEsol": [19.9, 23.3, 23.4], "LDA": [19.0, 22.2, 22.4]}, "mean_optical_permittivity": {"r²SCAN+rVV10": 4.63, "r²SCAN": 4.61, "PBEsol": 5.02, "LDA": 5.04}, "e33_C_per_m2": {"r²SCAN+rVV10": -1.16, "r²SCAN": -0.99, "PBEsol": -1.09, "LDA": -1.27}, "e31_C_per_m2": {"r²SCAN+rVV10": -0.54, "r²SCAN": -0.64, "PBEsol": -0.5, "LDA": -0.36}, "e32_C_per_m2": {"r²SCAN+rVV10": -1.07, "r²SCAN": -1.01, "PBEsol": -1.01, "LDA": -1.05}, "e15_C_per_m2": {"r²SCAN+rVV10": 0.13, "r²SCAN": 0.11, "PBEsol": 0.13, "LDA": 0.17}, "e24_C_per_m2": {"r²SCAN+rVV10": 0.65, "r²SCAN": 0.65, "PBEsol": 0.69, "LDA": 0.73}, "d33f_pm_per_V": {"r²SCAN+rVV10": -2.4, "r²SCAN": -2.66, "PBEsol": -2.4, "LDA": -1.99}, "C11_C22_C33_GPa": {"r²SCAN+rVV10": [390, 399, 399], "r²SCAN": [376, 397, 400], "PBEsol": [373, 384, 384], "LDA": [402, 404, 401]}, "C23_C13_C12_GPa": {"r²SCAN+rVV10": [145, 142, 168], "r²SCAN": [143, 134, 159], "PBEsol": [142, 138, 161], "LDA": [152, 154, 178]}, "C44_C55_C66_GPa": {"r²SCAN+rVV10": [84, 79, 110], "r²SCAN": [82, 74, 107], "PBEsol": [77, 74, 104], "LDA": [80, 82, 111]}, "gap_eV": {"r²SCAN+rVV10": 4.25, "r²SCAN": 4.33, "PBEsol": 3.84, "LDA": 3.8, "HSE06": 5.41}, "lattice_constants_A": {"r²SCAN+rVV10": [5.208, 5.038, 5.103], "r²SCAN": [5.223, 5.052, 5.118], "PBEsol": [5.203, 5.037, 5.1], "LDA": [5.154, 4.997, 5.057]}, "what_explains_them_in_r²SCAN+rVV10": {"angles_deg": [88.2, 88.4, 88.5], "volume_per_cation_site_A3": 33.44, "density_g_per_cm3": 10.272, "by_element": {"Gd": {"coordination": 6.9, "bond_A": 2.309, "bader_charge_e": 2.2, "mean_born_charge_e": 4.0, "shift_against_O_pm_per_MV_per_cm": 0.8, "shift_against_O_pm_per_percent_of_strain": -1.31}, "Hf": {"coordination": 6.6, "bond_A": 2.116, "bader_charge_e": 2.72, "mean_born_charge_e": 5.14, "shift_against_O_pm_per_MV_per_cm": 0.75, "shift_against_O_pm_per_percent_of_strain": -0.85}, "O": {"coordination": 3.4, "bond_A": 2.13, "bader_charge_e": -1.37, "mean_born_charge_e": -2.58}}, "mean_stress_in_the_plane_GPa": -6.2, "anions'_mean_polar_shift_A": 0.244, "vacancies'_and_guest_anions'_sites": [{"what": "anion vacancy", "bonded_sites": ["Gd", "Hf", "Hf"], "nearest_dopant_A": 2.0, "nearest_vacancy_A": 5.9}, {"what": "anion vacancy", "bonded_sites": ["Hf", "Hf", "Hf"], "nearest_dopant_A": 3.4, "nearest_vacancy_A": 5.9}], "effective_polar_frequency_per_cm": 303, "ions'_part_of_the_permittivity_33": {"linear": 17.6, "between fields of ±1 MV/cm": 17.6}, "with_the_ions_clamped": {"e33_C_per_m2": 0.49, "C33_GPa": 450}, "ions'_part_of_e33_C_per_m2": {"linear": -1.66, "between strains of ±0.5%": -1.66}}}, "tetragonal (P4₂/nmc)": {"orientation": "It has its fourfold axis at about 55° to the film's normal.", "mean_static_permittivity": {"r²SCAN+rVV10": 29.2, "r²SCAN": 30.9, "PBEsol": 31.5, "LDA": 30.4}, "static_permittivity_normal_to_the_film": {"r²SCAN+rVV10": 32.0, "r²SCAN": 33.7, "PBEsol": 35.0, "LDA": 33.2}, "static_permittivity's_principal_values": {"r²SCAN+rVV10": [25.0, 30.0, 32.7], "r²SCAN": [26.0, 29.8, 36.8], "PBEsol": [26.5, 31.7, 36.3], "LDA": [24.9, 30.7, 35.6]}, "mean_optical_permittivity": {"r²SCAN+rVV10": 4.67, "r²SCAN": 4.64, "PBEsol": 5.06, "LDA": 5.09}, "gap_eV": {"r²SCAN+rVV10": 4.84, "r²SCAN": 4.85, "PBEsol": 4.29, "LDA": 4.26, "HSE06": 6.03}, "lattice_constants_A": {"r²SCAN+rVV10": [5.11, 5.101, 5.105], "r²SCAN": [5.123, 5.116, 5.121], "PBEsol": [5.105, 5.097, 5.101], "LDA": [5.061, 5.05, 5.054]}, "share_of_Hf_and_Zr_with_eight_bonds_of_those_that_vacancies_allow": {"r²SCAN+rVV10": 0.52, "r²SCAN": 0.48, "PBEsol": 0.52, "LDA": 0.67}, "what_explains_them_in_r²SCAN+rVV10": {"angles_deg": [87.5, 89.5, 88.9], "volume_per_cation_site_A3": 33.23, "density_g_per_cm3": 10.337, "by_element": {"Gd": {"coordination": 7.7, "bond_A": 2.353, "bader_charge_e": 2.21, "mean_born_charge_e": 4.02, "shift_against_O_pm_per_MV_per_cm": 0.79}, "Hf": {"coordination": 6.7, "bond_A": 2.129, "bader_charge_e": 2.73, "mean_born_charge_e": 5.21, "shift_against_O_pm_per_MV_per_cm": 0.9}, "O": {"coordination": 3.5, "bond_A": 2.149, "bader_charge_e": -1.38, "mean_born_charge_e": -2.61}}, "mean_stress_in_the_plane_GPa": -4.2, "anions'_mean_tetragonal_shift_along_a_b_c_A": [0.09, 0.1, 0.15], "vacancies'_and_guest_anions'_sites": [{"what": "anion vacancy", "bonded_sites": ["Hf", "Hf", "Hf", "Hf"], "nearest_dopant_A": 4.2, "nearest_vacancy_A": 6.2}, {"what": "anion vacancy", "bonded_sites": ["Hf", "Hf", "Hf", "Hf"], "nearest_dopant_A": 4.2, "nearest_vacancy_A": 6.2}], "effective_polar_frequency_per_cm": 247, "ions'_part_of_the_permittivity_33": {"linear": 22.3, "between fields of ±1 MV/cm": 22.4}}}, "monoclinic (P2₁/c)": {"not_found": "It distorted past our own limits for counting it as that phase. It ended 0.42 Å rms from the pure monoclinic phase, with 10 atoms over 0.7 Å from its sites, and 44% of the way to the polar phase."}}, "changes": {"from": "HfO2 with Gd on 12.5% of the cation sites and compensating vacancies on 3.12% of the O sites, as a (111) film at 0% biaxial strain", "the polar phase's static permittivity normal to the film": {"r²SCAN+rVV10": 0.4, "r²SCAN": 0.6, "PBEsol": 0.3, "LDA": -0.2, "methods_agree_on_the_sign": "too close to tell"}, "the polar phase's e33, in C/m²": {"r²SCAN+rVV10": -0.41, "r²SCAN": -0.27, "PBEsol": -0.45, "LDA": -0.46, "methods_agree_on_the_sign": "yes"}, "the polar phase's d33 with its plane clamped, in pm/V": {"r²SCAN+rVV10": -1.66, "r²SCAN": -1.66, "PBEsol": -1.82, "LDA": -2.25, "methods_agree_on_the_sign": "yes"}, "the tetragonal phase's static permittivity normal to the film, with its fourfold axis at about 55° to the film's normal": {"r²SCAN+rVV10": 1.7, "r²SCAN": 1.9, "PBEsol": 7.2, "LDA": 6.0, "methods_agree_on_the_sign": "yes", "note": "In at least one method the other case's tetragonal cell is far from its pure phase."}}, "r²SCAN+rVV10_structure_of_the_polar_phase": {"cell_A": [[10.414, 0.147, 0.172], [0.113, 10.075, 0.172], [0.113, 0.147, 10.204]], "fractional_positions": {"Gd": "0.9841 0.0005 0.0018; 0.7619 0.4851 0.7322; 0.5041 0.4899 0.4942; 0.5138 0.2503 0.2472", "Hf": "0.9847 0.9904 0.5077; 0.0166 0.7569 0.7567; 0.0172 0.7581 0.2509; 0.9808 0.4951 0.9989; 0.9948 0.4964 0.4936; 0.0178 0.2584 0.7523; 0.0209 0.2623 0.2537; 0.7644 0.9874 0.7518; 0.7588 0.9896 0.2654; 0.7393 0.7727 0.0197; 0.7348 0.7567 0.5035; 0.7681 0.4896 0.2485; 0.7320 0.2632 0.9982; 0.7618 0.2499 0.4846; 0.4792 0.9941 0.9959; 0.4817 0.9784 0.4766; 0.4996 0.7689 0.7475; 0.5100 0.7515 0.2420; 0.4809 0.4953 0.0066; 0.5114 0.2616 0.7705; 0.2608 0.9955 0.7453; 0.2591 0.9870 0.2455; 0.2307 0.7581 0.9966; 0.2291 0.7538 0.5030; 0.2683 0.4896 0.7484; 0.2648 0.4879 0.2513; 0.2300 0.2661 0.0058; 0.2387 0.2597 0.5044", "O": "0.8605 0.8511 0.8797; 0.8803 0.8467 0.6300; 0.8681 0.8587 0.3840; 0.8695 0.8541 0.1421; 0.9205 0.5976 0.8253; 0.8276 0.5875 0.5449; 0.9336 0.5907 0.3091; 0.8126 0.5948 0.0688; 0.8735 0.3451 0.8773; 0.8971 0.3511 0.6149; 0.8817 0.3634 0.3721; 0.8834 0.3590 0.1251; 0.9276 0.0896 0.8065; 0.8183 0.0842 0.5818; 0.9107 0.1083 0.3426; 0.8005 0.1073 0.1045; 0.6169 0.8644 0.8728; 0.6244 0.9068 0.6188; 0.6146 0.8661 0.3703; 0.6269 0.9062 0.1275; 0.6069 0.6448 0.6308; 0.6691 0.6399 0.3414; 0.5714 0.6633 0.0655; 0.6103 0.3982 0.8743; 0.6355 0.3291 0.6188; 0.6447 0.3733 0.3656; 0.6352 0.4011 0.1169; 0.6797 0.1500 0.8249; 0.6465 0.1129 0.3924; 0.5567 0.1660 0.0419; 0.3598 0.8631 0.8724; 0.3788 0.8527 0.6183; 0.3652 0.8417 0.3743; 0.3808 0.8517 0.1197; 0.4367 0.5986 0.8304; 0.3262 0.5979 0.5807; 0.4304 0.5826 0.2993; 0.3133 0.5936 0.0722; 0.3668 0.3613 0.8805; 0.3843 0.3446 0.6359; 0.3650 0.3544 0.3800; 0.3705 0.3581 0.1222; 0.4347 0.0831 0.8100; 0.3408 0.0950 0.5659; 0.4272 0.0617 0.3037; 0.3136 0.0890 0.0662; 0.1191 0.8898 0.8664; 0.1335 0.8941 0.6227; 0.1120 0.8948 0.3742; 0.1362 0.8849 0.1277; 0.1815 0.6537 0.8238; 0.0679 0.6573 0.5797; 0.1769 0.6527 0.3330; 0.0597 0.6648 0.0675; 0.1165 0.3951 0.8752; 0.1395 0.3958 0.6255; 0.1225 0.3892 0.3751; 0.1279 0.4048 0.1272; 0.1825 0.1579 0.8291; 0.0778 0.1514 0.5781; 0.1817 0.1541 0.3272; 0.0723 0.1697 0.0862"}}, "notes_on_the_results": {"doubts": ["In every method the tetragonal cell has distorted with the cell's own period, and only 48 to 67% of the Hf and Zr that could have eight bonds keep them. That can halve its permittivity."]}, "run_times": ["one phase's search with PET-MAD, and its r²SCAN+rVV10 relaxations in our DFT code, 3 runs (94 atoms): 1,795 to 2,089 s each on 4 vCPUs (AMD EPYC).", "one phase's search with PET-MAD, and its r²SCAN+rVV10 relaxations in our DFT code, 3 runs (94 atoms): 2,365 to 3,696 s each on 8 vCPUs (AMD EPYC).", "one phase's r²SCAN+rVV10 relaxations in our DFT code as a clamped film, with starts and steps from PET-MAD, 3 runs (94 atoms): 306 to 658 s each on 8 vCPUs (AMD EPYC, Intel Xeon).", "r²SCAN+rVV10 relaxations and responses to fields and strains, for 2 phases, in our DFT code (94 atoms): 5,953 s on 16 vCPUs (Intel Xeon).", "the phases relaxed again in r²SCAN, in our DFT code, with steps from PET-MAD (94 atoms): 609 s on 8 vCPUs (Intel Xeon).", "r²SCAN relaxations and responses to fields and strains, for 2 phases, in our DFT code (94 atoms): 1,569 s on 16 vCPUs (AMD EPYC).", "the phases relaxed again in PBEsol, in our DFT code, with steps from PET-MAD (94 atoms): 181 s on 8 vCPUs (Intel Xeon).", "PBEsol relaxations and responses to fields and strains, for 2 phases, in our DFT code (94 atoms): 1,027 s on 16 vCPUs (AMD EPYC).", "the phases relaxed again in LDA, in our DFT code, with steps from PET-MAD (94 atoms): 168 s on 8 vCPUs (AMD EPYC).", "LDA relaxations and responses to fields and strains, for 2 phases, in our DFT code (94 atoms): 1,032 s on 16 vCPUs (AMD EPYC).", "HSE06 single points in our DFT code, with a search for lower electronic states (94 atoms): 23 s on one H100."]}